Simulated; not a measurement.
{"formula": "BaCu2V2O8", "space_group": "I-42d", "property": "piezoelectric response", "method": {"name": "r²SCAN, from the Berry phases and stresses of strained cells, the Born charges and the vibrations at Γ, at 0 K, with those charges from Berry phases, and with the electronic permittivity in HSE06, in its magnetic order and averaged over that order's domains", "program": "dft", "known_error": "In our tests of r²SCAN on three crystals like wurtzite, d₃₃ was 2 to 20% from the measured one, and a soft crystal's coefficients, or those whose electrons' and atoms' parts largely cancel, can be much further off; none of those tests was on a magnet."}, "notes": ["Perturbation theory here doesn't take r²SCAN with spin, so the electronic permittivity, on which k² and g rest in part, is HSE06's. In our tests HSE06's electronic permittivity was 5% below the measured one in MnO, and 7 to 25% below PBEsol+U's in four oxides.", "The coefficients are the independent ones of one structural domain, in Voigt's notation, with x along a and y in the plane of a and b. e is for a held strain, and d for a free crystal. Both change sign in the inverted crystal.", "The remaining notes are on the crystal's structure and ground state.", "r²SCAN can choose the wrong magnetic order, or give one to a crystal that really has none."], "caution": "Some of these results are doubtful; see the notes after them.", "values": {"largest_longitudinal_e_C_per_m2": 0.16, "largest_longitudinal_d_pC_per_N": 2.9, "largest_shear_d_pC_per_N": 17.4, "size_of_hydrostatic_d_pC_per_N": 0.0, "largest_longitudinal_g_mV_m_per_N": 26.7, "largest_thickness_coupling_k2_percent": 0.1, "largest_shear_thickness_coupling_k2_percent": null, "largest_clamped_film_e31f_C_per_m2": 0.51, "largest_harvesting_figure_GPa": 2.3, "e_C_per_m2": {"e14": 0.05, "e36": -0.51}, "d_pC_per_N": {"d14": 1.0, "d36": -17.4}, "elastic_constants_GPa": {"C11": 102, "C12": 37.3, "C13": 46.1, "C33": 145, "C44": 48.5, "C66": 29.1}}, "structure": {"cell": {"a": 12.83, "c": 8.095}, "sites": [["Ba", "4a", 0, 0, 0], ["Ba", "4b", 0, 0, 0.5], ["Cu", "16e", 0.1575, 0.176, 0.2568], ["V", "8d", 0.4481, 0.25, 0.125], ["V", "8d", 0.9016, 0.25, 0.125], ["O", "16e", 0.021, 0.663, 0.0321], ["O", "16e", 0.0244, 0.6594, 0.5245], ["O", "16e", 0.1285, 0.1832, 0.4887], ["O", "16e", 0.1728, 0.6768, 0.269]], "relaxed_in": "r²SCAN", "starting_structure": "a measured one from the Crystallography Open Database"}, "ground_state": {"method": "r²SCAN", "program": "dft", "energy_above_hull_meV_per_atom": 1, "magnetic_order": "antiferromagnetic"}, "notes_on_the_results": {"notes": ["The longitudinal e is largest in size along (x, y, z) = (0.58, 0.58, 0.58), at −0.16 C/m². Of that, +0.02 comes from the electrons with the atoms held, and −0.18 from the atoms' shifts, which follow the vibration at 47 cm⁻¹ (48% Ba, 21% O, 20% V and 11% Cu, by kinetic energy).", "A plate's most nearly longitudinal thickness vibration has a coupling k² of up to 0.1%, with the plate's normal along (x, y, z) = (0.59, 0.59, 0.55). Along it, the static permittivity with the cell held is 12.1, and the stiffness against stretching is 122 GPa. A shear thickness vibration's k² is too unsure to count as a result, since a small error in the forces would change it by more than a quarter.", "In a film that its substrate holds in the plane, the transverse coefficient e₃₁,f, which is the charge on its faces for a stretch in the plane, is up to 0.51 C/m² in size, with the film's normal along c. With that normal, e₃₁,f is −0.51 C/m² for a stretch along (x, y, z) = (0.71, 0.71, 0.00), against +0.51 for one across that. Of the −0.51, +0.01 comes from the electrons with the atoms held, and −0.52 from the atoms' shifts, to which the vibration at 47 cm⁻¹ (48% Ba, 21% O, 20% V and 11% Cu, by kinetic energy) gives −0.45. The harvesting figure e₃₁,f²/ε is up to 2.3 GPa, with the normal along c, where the film's relative permittivity is 12.6.", "In size, the largest longitudinal d is 2.9 pC/N, along (x, y, z) = (0.58, 0.58, 0.58). The largest voltage coefficient g of a plate with electrodes on its faces, which is d over the free crystal's permittivity, both along its normal, is 26.7 mV m/N, along (x, y, z) = (0.58, 0.58, 0.56). The largest shear coefficient of any cut is 17.4 pC/N in size, with the field along c, and the shear in the plane normal to the field. The crystal isn't polar, so an equal pressure on all sides gives no polarisation.", "Those oversensitive figures came out as follows: the shear k² 1.2%.", "For comparison, the crystal was relaxed again and calculated wholly in PBEsol, with a U of 7 eV on Cu and 2.4 eV on V. Its volume there is 0.9% smaller. Its gap on the k-mesh is then 1.91 eV. That gives a largest longitudinal e of 0.26 C/m² and d of 5.4 pC/N, though a small error in the forces would change that d by more than a quarter. That relaxation, and any run in PBEsol with phonons or Berry phases, count in this record's times, but not in its values.", "The remaining notes are on the crystal's structure and ground state.", "Without a U, the gap in r²SCAN of a compound with moments on an open d shell can be several times too narrow."]}, "run_times": {"this_property": ["r²SCAN finite-difference Γ-point phonons with their ground state (52 atoms, 32 k-points, spin-polarised): 2.6 h on 16 vCPUs (Intel Xeon).", "r²SCAN single point with Berry-phase polarisation, 86 runs (52 atoms, spin-polarised): from 98 s (4×4×4 k-mesh) to 11 min (5×5×5 k-mesh) on 16 vCPUs, summing to 8.4 h.", "HSE06 single point (52 atoms, 3×3×3 k-mesh, spin-polarised): 12 min on 16 vCPUs (Intel Xeon).", "HSE06 DFPT permittivity and Born charges with their ground state (52 atoms, 3×3×3 k-mesh, further k-points of its own for the field's response, spin-polarised): 1.9 h on 32 vCPUs (Intel Xeon).", "PBEsol+U single point, 3 runs (52 atoms, spin-polarised): from 31 s (3×3×3 k-mesh) to 72 s (60 k-points) on 16 vCPUs (AMD EPYC), summing to 2.3 min.", "PBEsol+U search for the lowest filling of the orbitals (52 atoms, 2×2×2 k-mesh, spin-polarised, light settings): 2.5 min on 4 vCPUs (AMD EPYC).", "PBEsol+U relaxation (52 atoms, 3×3×3 k-mesh, spin-polarised, 6 steps): 78 s on 16 vCPUs (AMD EPYC).", "PBEsol+U single point with band energies, 2 runs (52 atoms, 60 k-points, spin-polarised): 2.0 min (bands at 50 k-points) and 3.0 min (bands at 76 k-points) on 16 vCPUs (AMD EPYC).", "PBEsol+U DFPT Γ-point phonons, permittivity and Born charges with their ground state (52 atoms, 32 k-points, further k-points of its own for the field's response, spin-polarised): 31 min on 16 vCPUs (AMD EPYC).", "PBEsol+U single point with Berry-phase polarisation, 7 runs (52 atoms, 4×4×4 k-mesh, spin-polarised): 93 s to 4.1 min each on 16 vCPUs, summing to 19 min.", "Together these used 255 vCPU-hours."]}}